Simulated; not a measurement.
{"formula": "GaCrF4", "space_group": "C2/c", "property": "electric field gradients and quadrupole couplings", "method": {"name": "r²SCAN+U (U = 1 eV on Cr)", "program": "dft", "known_error": "In our tests on 74 crystals, none a known magnet or with a U, 83 quadrupole couplings lay typically 10% from the measured ones, but small ones can be far off, and in four salts with nearly degenerate d orbitals Fe's Mössbauer splittings were mostly 1.6 to 3 times too large."}, "notes": ["The gradients are for atoms at rest. Vzz is the tensor's principal value of largest size. A coupling is the size of eQVzz/h, for the isotope's tabulated quadrupole moment Q (Stone, IAEA, INDC(NDS)-0833, 2021). A site's number counts its element's sites in the structure's order.", "The gradients are those of the magnetic state, whose order, uneven filling of the orbitals or slight distortion can give a site a gradient or an asymmetry that the structure's symmetry forbids. Where it makes a site's atoms differ, the largest is given. An NQR line leaves out the hyperfine field of that order, which would split it.", "The remaining notes are on the crystal's structure and ground state.", "In our tests on five chlorides and bromides, the gap in r²SCAN with a U was up to 1.5 eV too narrow. We have tested no fluoride, whose gap may be several eV too narrow.", "r²SCAN+U can choose the wrong magnetic order, or give one to a crystal that really has none."], "structure": {"cell": {"a": 12.758, "b": 4.884, "c": 5.392, "beta": 106.61}, "sites": [["Ga", "4e", 0, 0.2454, 0.25], ["Cr", "4c", 0.25, 0.25, 0], ["F", "8f", 0.107, 0.1007, 0.9345], ["F", "8f", 0.2056, 0.446, 0.6756]], "relaxed_in": "r²SCAN+U (U = 1 eV on Cr)", "starting_structure": "a calculated one from the Alexandria database"}, "values": {"sites": {"Ga": {"Vzz_1e21_V_per_m2": -4.31, "asymmetry": 0.41, "Vzz_axis": "along b", "isotope": "69Ga", "quadrupole_coupling_size_MHz": 17.8, "highest_NQR_line_MHz": 9.15}, "Cr": {"Vzz_1e21_V_per_m2": -3.27, "asymmetry": 0.06, "isotope": "53Cr", "quadrupole_coupling_size_MHz": 11.8, "highest_NQR_line_MHz": 5.93}, "F1": {"Vzz_1e21_V_per_m2": 10.2, "asymmetry": 0.35}, "F2": {"Vzz_1e21_V_per_m2": 11.9, "asymmetry": 0.26}}}, "ground_state": {"method": "r²SCAN+U", "program": "dft", "energy_above_hull_meV_per_atom": 95, "magnetic_order": "antiferromagnetic"}, "notes_on_the_results": {"notes": ["By Löwdin's projections, Ga's p orbital along the axis of Vzz holds 0.31 electrons, and the two across it 0.21 each on average. These counts move charge from anions to cations, so they compare only between sites with like neighbours, and to about 0.03 electron. In our tests an imbalance of under 0.2 electron followed the gradient poorly."]}, "run_times": {"this_property": ["r²SCAN+U single point with electric field gradients (12 atoms, 240 k-points, spin-polarised): 26 s on 16 vCPUs (AMD EPYC).", "r²SCAN+U single point (12 atoms, 240 k-points, spin-polarised): 33 s on 16 vCPUs (AMD EPYC).", "Together these used 16 vCPU-minutes."]}}